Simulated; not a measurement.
{"formula": "BaNb2O6", "space_group": "C222_1", "property": "point defect", "of": {"defect": "O vacancy", "site": ["O", "8c", -0.0021, 0.1589, 0.6146]}, "method": {"name": "HSE06 supercell at one k-point, with the atoms held where r²SCAN left them after a search in PBEsol, and corrected for its size", "program": "VASP 6.6.1, with our DFT code for the band gap and the permittivities, and pydefect 0.10.1 for the correction", "known_error": "Seven anion vacancies' levels were 0.5 eV from measured ones on average."}, "notes": ["In such a compound of Nb, HSE06's gap may be too wide as well as too narrow, and the levels' depths err with it.", "The remaining notes are on the crystal's structure and ground state.", "A real form can lie above another if it is made at high pressure or temperature. DFT can also misrank two forms, as r²SCAN puts rutile above anatase, and hcp Co above bcc.", "In a wide-gap oxide of Ti, V, Nb, Ta, Mo or W, the gap in r²SCAN is typically 0 to 15% below the measured edge of absorption, by our tests."], "caution": "Some of these results are doubtful; see the notes after them.", "structure": {"cell": {"a": 7.821, "b": 12.28, "c": 10.34}, "sites": [["Ba", "4b", 0, 0.0735, 0.25], ["Ba", "4b", 0, 0.6304, 0.25], ["Nb", "8c", 0.2284, 0.3617, 0.0722], ["Nb", "8c", 0.2318, 0.1431, 0.9228], ["O", "4a", 0.1979, 0, 0], ["O", "4a", 0.8089, 0, 0], ["O", "8c", -0.0003, 0.3799, 0.4649], ["O", "8c", -0.0021, 0.1589, 0.6146], ["O", "8c", 0.2197, 0.201, 0.3914], ["O", "8c", 0.2147, 0.4189, 0.25], ["O", "8c", 0.2191, 0.2035, 0.1078]], "relaxed_in": "r²SCAN", "starting_structure": "a measured one from the Crystallography Open Database"}, "values": {"host_band_gap_eV": 4.45, "stable_charges": [2, 1, 0], "further_charges_may_be_stable": true, "transition_levels": [{"charges": "+2/+1", "above_valence_band_eV": 4.05, "below_conduction_band_eV": 0.39}, {"charges": "+1/0", "above_valence_band_eV": null, "below_conduction_band_eV": null}]}, "ground_state": {"method": "r²SCAN", "program": "our DFT code", "energy_above_hull_meV_per_atom": 7, "magnetic_order": "none"}, "notes_on_the_results": {"notes": ["The perfect crystal gains by a distortion that a defect or a carrier set off in another calculation, so it is probably unstable at 0 K, and these numbers are for the undistorted form.", "Charges from +2 to 0 were calculated, in a supercell of 108 atoms whose images lie 10.3 Å apart. There, at one mean-value k-point, away from Γ, VASP relaxed eight defect structures with PBEsol, and then, with r²SCAN, the best at each charge that the defect held. A relaxation stops, often at its first step in the second functional, once it is predicted to gain under 4 meV more in the first or 8 meV in the second, and that gain is counted. One that runs out of steps may have up to 50 meV left. The size correction (after Kumagai and Oba) uses a static permittivity of 25 to 64 by axis. Of three sites it is on the one that is lowest at a charge of +2, by 1.13 and 1.73 eV in PBEsol. Its other charges were started only there, and on another site its levels may differ. Of the seven sites that O has, only three were calculated.", "VASP then ran HSE06 on two of the defect's structures and on the perfect cell, with the atoms held. Those are the states that were stable in r²SCAN or might become so, and the hybrid hasn't tested any other charge. The valence-band top is the perfect cell's highest level, moved by r²SCAN's step from its k-point to the true top, and the gap of 4.4 eV is HSE06's by our DFT code.", "As the Fermi level rises through the gap, the defect's charge goes from +2 to +1, then 0. (+2/+1) lies 4.05 eV above the valence-band top and 0.39 eV below the conduction-band bottom. (+1/0) isn't settled: at a charge of 0, a further electron may well be held like the one before it, but this method can't show by how much. It isn't known whether the defect can turn negative.", "Counting from the valence-band top, the study from r²SCAN's energies, in the same gap, has (+2/+1) at 3.96 eV; (+1/0) not settled. That study's energy at a charge of +1 isn't plain r²SCAN's, whose self-interaction tends to spread a carrier. The trapped electron's energy is taken from its orbital, as calculated in the same structure without that carrier.", "At a charge of +2, its 2 nearest Nb (at first 1.85 to 2.20 Å away) move by 0.2 to 0.6 Å outwards. At a charge of +1, with one unpaired electron and 81% of the atoms' spin on two Nb, its 2 nearest Nb (at first 1.85 to 2.20 Å away) move by 0.2 to 0.6 Å outwards.", "At a charge of +1, HSE06 leaves a force of 0.8 eV/Å, net of any in the perfect cell, on an atom, so that state might gain up to some tenths of an eV by relaxing. With self-interaction taken out, the study in r²SCAN traps an electron 0.49 eV from the conduction-band bottom, at a charge of +1. Methods can differ by half an eV or more on such a carrier, even on one structure.", "The remaining notes are on the crystal's structure and ground state.", "The crystal lies 7 meV per atom above another structure of this formula, a measured one (COD 1534920) in space group P2_1/c."]}, "run_times": {"this_property": ["Our DFT code, r²SCAN single point (36 atoms, 24 k-points): 48 s on 4 vCPUs (Intel Xeon Platinum 8488C).", "Our DFT code, HSE06 single point with band energies (36 atoms, 16 k-points, bands at 4 k-points): 4.8 min on 16 vCPUs (AMD EPYC).", "Our DFT code, r²SCAN single point with band energies (36 atoms, 48 k-points, bands at 4 k-points): 3 s on one H100 GPU.", "Our DFT code, r²SCAN DFPT Γ-point phonons, permittivity and Born charges with their ground state (36 atoms, 24 k-points, further k-points of its own for the field's response): 3.8 min on 16 vCPUs (AMD EPYC).", "Our DFT code, r²SCAN DFPT Γ-point phonons with their ground state (36 atoms, 96 k-points): 6.4 min on 16 vCPUs (AMD EPYC).", "pydefect, finite-size charge corrections, 11 runs: 3 to 12 s each on 4 vCPUs, summing to 57 s.", "Its runs, timed or not, include those on the perfect crystal, and the semilocal search for the defect's structures."]}}